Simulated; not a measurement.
{"formula": "Y12MgCu6", "space_group": "Im-3", "property": "optical response and colour of a metal", "method": {"name": "r²SCAN", "program": "dft", "known_error": "In our tests on 21 metals, its reflectance near 633 nm missed the measured one by 4 percentage points in the median, but by 19 to 28 in copper, TiN and AuAl₂, and in an earlier test by 38 in VN."}, "notes": ["The spectrum is that of independent particles, without local fields or spin–orbit coupling. The free electrons' damping isn't calculated, but taken as 0.1 eV. The transitions between bands are smeared by 0.1 eV, and their lifetimes, which would smooth peaks and dips, are left out.", "A reflectance is a flat surface's at normal incidence, and the colour is that of its mirror reflection in daylight. They and ε are means over polarisations. The film is free-standing and has that mean ε, and the sunlight is AM1.5G. The sphere is far smaller than the wavelength, and a value for a range is a mean over photon energy.", "r²SCAN puts the filled d bands of Cu too high, so any transitions from them begin too low, in a true metal by some tenths of an eV.", "The lowest plasmon is taken as the first energy at which ε₁ rises through zero with an ε₂ under 2, or under 5 if that zero is sharp. The strongest peak of energy loss can lie far higher. Over 8 eV ε₁ often grazes zero, so the plasmon can be many eV wide, and another zero could have counted. Its energy hasn't been tested against measurement."], "values": {"unscreened_plasma_energy_of_free_electrons_eV": 1.33, "lowest_plasmon_eV": 12.07, "interband_onset_eV": null, "reflectance_percent": {"450 nm": 55, "550 nm": 55, "633 nm": 56, "650 nm": 56}, "permittivity_at_633_nm": {"ε1": -4.3, "ε2": 16}, "interband_ε2": {"0.5 eV": 74, "0.75 eV": 71, "1 eV": 47, "1.25 eV": 26, "1.5 eV": 20, "2 eV": 15, "3 eV": 7.8, "5 eV": 5.1}, "plasmonic_quality_−ε1/ε2_at_633_nm": 0.27, "colour_CIELAB": {"L*": 79, "a*": 2, "b*": 1, "C*": 2}, "sunlight_absorbed_by_an_opaque_piece_percent": 40, "daylight_through_a_10_nm_film_percent": 31, "absorption_of_a_small_sphere_in_water_um2_per_um3": {"400 to 700 nm": 24, "700 to 1350 nm": 6.0}, "mean_interband_ε2_from_800_to_2500_nm": 47}, "structure": {"cell": {"a": 9.924}, "sites": [["Y", "24g", 0, 0.1882, 0.2993], ["Mg", "2a", 0, 0, 0], ["Cu", "12e", 0.1221, 0, 0.5]], "relaxed_in": "r²SCAN", "starting_structure": "a calculated one from the Alexandria database"}, "ground_state": {"method": "r²SCAN", "program": "dft", "energy_above_hull_meV_per_atom": 17, "magnetic_order": "none"}, "notes_on_the_results": {"notes": ["The mean ε₁ first rises through zero at 3.75 eV, but with an ε₂ of 5.8 that is too damped to count as a plasmon. The lowest zero that is sharp, or has little loss, is the plasmon at 12.07 eV.", "Up to 8 eV, the mean ε₂ of the transitions between bands has local peaks of 6.3 at 4.1 eV and 4.6 at 7.1 eV. It is already over 1 at 0.3 eV, the lowest energy that is looked at, so no onset is given. A clear window, in which it stays under 1 just above the plasmon, is looked for only where the plasmon lies under 5 eV.", "Between 0.5 and 5 eV, a small sphere of it in water absorbs with its most prominent peak at 3.34 eV, where its cross-section for each volume is 71 μm² per μm³ and ε is −2.4 + 4.8i. The sphere's plasmon needs ε₁ near −3.5 and a small ε₂."]}, "run_times": {"this_property": ["r²SCAN single point with independent-particle optics (19 atoms, 5×5×5 k-mesh, 323 bands, k·p interpolation between the k-points): 2.3 min on 4 vCPUs (AMD EPYC)."]}}